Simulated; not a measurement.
{"formula": "FeNi14As", "space_group": "P4/mmm", "property": "plasma frequency and Fermi velocity", "method": {"name": "r²SCAN", "program": "The DFT code and BoltzTraP2 26.3.1", "known_error": "In our tests on 28 metals, its plasma frequencies missed the measured ones by 13% in the median and were mostly too high, most of all in the magnets Fe and FeSn, at 1.7 and 2.6 times the measured."}, "notes": ["BoltzTraP2 interpolated the bands from 1869 irreducible k-points. The sums over the Fermi surface are at 300 K, without spin–orbit coupling. The plasma frequency is Drude's, unscreened. All electrons are taken to have one mean free path λ, which isn't calculated. Correlations that make electrons heavier are left out.", "These are the figures of the magnetic order that is given, and can change much with that order.", "The remaining notes are on the crystal's structure and ground state.", "r²SCAN puts the magnetic metals Cr, Fe and Co too low in energy beside many of their compounds, so one that has been made can seem unstable, most of all where that element is among its competing phases.", "r²SCAN can give a metal moments that are too large, or that the real one lacks, and can choose the wrong order."], "values": {"plasma_frequency_eV": 3.99, "rms_fermi_velocity_1e5_m_per_s": 2.31, "resistivity_times_mean_free_path_1e-16_ohm_m2": 10.4, "lowest_plasma_frequency_eV": 3.98, "highest_plasma_frequency_eV": 4.0, "resistivity_times_mean_free_path_along_best_axis_1e-16_ohm_m2": 10.2, "resistivity_times_mean_free_path_along_worst_axis_1e-16_ohm_m2": 10.6, "spin_polarisation_of_current_percent": 53}, "structure": {"cell": {"a": 4.972, "c": 6.973}, "sites": [["Fe", "1a", 0, 0, 0], ["Ni", "1b", 0, 0, 0.5], ["Ni", "1d", 0.5, 0.5, 0.5], ["Ni", "2e", 0, 0.5, 0.5], ["Ni", "2f", 0, 0.5, 0], ["Ni", "8r", 0.2489, 0.2489, 0.2527], ["As", "1c", 0.5, 0.5, 0]], "relaxed_in": "r²SCAN", "starting_structure": "a calculated one from the Alexandria database"}, "ground_state": {"method": "r²SCAN", "program": "dft", "energy_above_hull_meV_per_atom": 42, "magnetic_order": "ferromagnetic"}, "notes_on_the_results": {"notes": ["The plasma frequency is 4.00 eV in the ab plane and 3.98 along c, with a root mean square of 3.99.", "The resistivity times λ is 10.2 × 10⁻¹⁶ Ω m² in the ab plane and 10.6 along c, with a harmonic mean of 10.4.", "The mean plasma frequency is 3.49 eV for the majority spin and 1.93 eV for the minority spin, which add in squares. In these sums the two spins have 0.17 and 1.06 states per eV and atom, with root-mean-square velocities of 5.51 and 1.20 × 10⁵ m/s. With one relaxation time, the current's spin polarisation is 53%, in favour of the majority spin."]}, "run_times": {"this_property": ["r²SCAN single point with band energies, 23 runs (16 atoms, 1,210 k-points, spin-polarised): from 37 s (bands at 140 k-points) to 2.4 min (bands at 160 k-points) on 16 vCPUs, summing to 35 min.", "BoltzTraP2, band interpolation and Boltzmann transport, 5 runs (16 atoms, 26 bands): from 7 s (60 irreducible k-points) to 27 s (1,869 irreducible k-points) on 4 vCPUs (AMD EPYC), summing to 71 s.", "Together these used 9.3 vCPU-hours."]}}